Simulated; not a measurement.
{"formula": "CuGaSe2", "space_group": "I-42d", "property": "the elastic constants, and the bulk, shear and Young's moduli, in HSE06", "method": {"name": "small strains in HSE06, starting from the crystal as relaxed in HSE06", "program": "dft", "run_in": "HSE06", "as_run": ["The DFT code strained the relaxed crystal in HSE06. Its stresses are corrected for a coarse k-mesh by runs of r²SCAN."], "in_general": "The crystal is relaxed in HSE06, with D3 dispersion if its ground state is in HSE06+D3 or has layers, chains or molecules, and strained slightly along each independent direction, in its magnetic order. Each cell's atoms are relaxed on a coarse k-mesh, and r²SCAN's change of stress on a fine one corrects for that, except in magnetic, correlated or nearly gapless insulators. The moduli are Hill's means at 0 K. The DFT code relaxes the crystal and each strained cell's atoms, and gives the stresses. Our own scripts combine them and fit the constants."}, "notes": ["The DFT code strained the relaxed crystal in HSE06. Its stresses are corrected for a coarse k-mesh by runs of r²SCAN."], "values": {"bulk_modulus_in_HSE06_in_GPa": 65, "shear_modulus_in_HSE06_in_GPa": 31, "Young's_modulus_in_HSE06_in_GPa": 81}, "structure": {"cell": {"a": 5.648, "c": 11.113}, "sites": [["Cu", "4a", 0, 0, 0], ["Ga", "4b", 0, 0, 0.5], ["Se", "8d", 0.2513, 0.25, 0.125]], "relaxed_in": "HSE06", "starting_structure": "a measured one from the Crystallography Open Database"}, "notes_on_the_results": {"notes": ["Elastic constants in GPa (atoms relaxed under strains of about 1%, x along a and y in the plane of a and b): C₁₁ = 90.9, C₁₂ = 50.9, C₁₃ = 52.9, C₃₃ = 92.7, C₄₄ = 42.6, C₆₆ = 42.4.", "A polycrystal, by Hill's mean: bulk modulus 65.3 GPa, shear modulus 31.2 GPa, Young's modulus 80.8 GPa, Poisson's ratio 0.29.", "Held at the hybrid's lattice and not its own, and with its atoms relaxed, r²SCAN gives a bulk modulus of 64.6 GPa and a shear modulus of 32.0 GPa."]}, "run_times": {"this_calculation": ["r²SCAN relaxation in a fixed cell for the elastic constants (8 atoms, 288 k-points, 3 steps): 54 s on 4 vCPUs (Intel Xeon).", "r²SCAN relaxation in a fixed cell for the elastic constants, 4 runs (8 atoms, 288 k-points, 5 steps): 47 to 66 s each on 16 vCPUs, summing to 3.7 min.", "HSE06 relaxation in a fixed cell for the elastic constants, 4 runs (8 atoms, 75 k-points): from 1.7 min (2 steps) to 4.2 min (4 steps) on 16 vCPUs (AMD EPYC), summing to 12 min.", "r²SCAN single point for the elastic constants, 8 runs (8 atoms): from 9 s (75 k-points) to 34 s (288 k-points) on 4 vCPUs (Intel Xeon), summing to 2.6 min.", "Together these used 4.5 vCPU-hours."]}}